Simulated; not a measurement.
{"formula": "K2SrBe2F8", "space_group": "R-3m", "property": "Seebeck coefficient against doping and temperature", "of": {"carriers": "holes"}, "method": {"name": "Boltzmann equation at a constant relaxation time, on r²SCAN's bands with spin–orbit coupling", "program": "The DFT code and BoltzTraP2 26.3.1", "known_error": "In our only tests with gaps over 1 eV in r²SCAN, on three oxides and TiCoSb, whose gaps reach 2.2 eV, it fell short of all 14 measured coefficients, typically by a third."}, "notes": ["BoltzTraP2 interpolated the bands from 62 k-points that symmetry leaves distinct, and misses further points near the edges by about 1 meV.", "Each mass is that of one parabolic band with as many holes and the same conductivity or Seebeck coefficient.", "The values without an axis are for grains of all orientations side by side.", "While one sign of carrier conducts, the coefficient depends on how the relaxation time changes with energy, and not on its length. The second set of values has scattering in proportion to the density of states, which in doped crystals missed measurements by more, nearly always falling short, and sometimes had the wrong sign.", "Doping only moves the Fermi level in the static crystal's bands, which is crude at 10²¹ per cm³. Phonon drag and polarons are left out, and whether the crystal can be so doped or so heated isn't calculated.", "The remaining notes are on the crystal's structure and ground state.", "The gap of a halide in r²SCAN is typically 25 to 35% too narrow, by our tests."], "caution": "Some of these results are doubtful; see the notes after them.", "structure": {"cell": {"a": 5.368, "c": 20.433}, "sites": [["K", "6c", 0, 0, 0.2016], ["Sr", "3a", 0, 0, 0], ["Be", "6c", 0, 0, 0.4024], ["F", "6c", 0, 0, 0.327], ["F", "18h", 0.1576, 0.8424, 0.573]], "relaxed_in": "r²SCAN", "starting_structure": "a calculated one from the Materials Project"}, "values": {"net_doping_per_cm3": [1e+18, 1e+19, 1e+20, 1e+21], "seebeck_coefficient_microvolt_per_K": {"300 K": [815, 616, 419, 226], "600 K": [886, 688, 490, 293], "900 K": [936, 738, 539, 342]}, "seebeck_coefficient_with_scattering_by_density_of_states_microvolt_per_K": {"300 K": [749, 551, 355, 175], "600 K": [862, 664, 466, 272], "900 K": [922, 724, 525, 329]}, "seebeck_coefficient_by_axis_microvolt_per_K": {"a": {"300 K": [836, 637, 440, 246], "600 K": [906, 708, 509, 312], "900 K": [954, 756, 558, 360]}, "c": {"300 K": [784, 585, 388, 193], "600 K": [841, 643, 444, 245], "900 K": [874, 676, 478, 279]}}, "conductivity_over_relaxation_time_1e18_per_ohm_m_s": {"300 K": [0.0017, 0.017, 0.17, 1.5], "600 K": [0.0011, 0.011, 0.11, 1.1], "900 K": [0.00086, 0.0086, 0.086, 0.85]}, "conductivity_over_relaxation_time_by_axis_1e18_per_ohm_m_s": {"a": {"300 K": [0.0015, 0.015, 0.15, 1.4], "600 K": [0.0012, 0.012, 0.12, 1.1], "900 K": [0.001, 0.01, 0.1, 0.98]}, "c": {"300 K": [0.002, 0.02, 0.2, 1.7], "600 K": [0.00099, 0.0099, 0.098, 0.92], "900 K": [0.0006, 0.006, 0.06, 0.57]}}, "fermi_level_below_the_valence_band_top_eV": {"300 K": [-0.18, -0.12, -0.06, 0.0], "600 K": [-0.43, -0.31, -0.19, -0.07], "900 K": [-0.69, -0.52, -0.34, -0.15]}, "conductivity_mass_in_electron_masses": {"300 K": [17, 17, 17, 18], "600 K": [26, 26, 26, 26], "900 K": [33, 33, 33, 33]}, "seebeck_mass_in_electron_masses": {"300 K": [12, 12, 12, 12], "600 K": [10, 11, 10, 10], "900 K": [10, 10, 10, 10]}, "highest_power_factor_over_relaxation_time_1e10_W_per_m_K2_s": {"300 K": 7.9, "600 K": 9.1, "900 K": 9.9}, "doping_at_that_power_factor_per_cm3": {"300 K": 1e+21, "600 K": 1e+21, "900 K": 1e+21}, "seebeck_coefficient_at_that_power_factor_microvolt_per_K": {"300 K": 226, "600 K": 293, "900 K": 342}, "gap_of_these_bands_eV": 8.35}, "ground_state": {"method": "r²SCAN", "program": "dft", "energy_above_hull_meV_per_atom": 0, "magnetic_order": "none"}, "notes_on_the_results": {"notes": ["The holes are so heavy that they may hop rather than move in bands, which the calculation assumes.", "The bands have a gap of 8.35 eV, against a gap of 8.36 eV without spin–orbit coupling.", "Within 0.3 eV of their top, the valence bands have maxima at the zone-boundary point k = (0, 0, 1.5) (one valley), at the zone-boundary point k = (0, 0, 1.5) (one valley, 0.03 eV lower), at Γ (one valley, 0.11 eV lower), at the zone-boundary point k = (0, 0, 1.5) (one valley, 0.17 eV lower) and further off at other points. Here k is in the reciprocal axes of the conventional cell. Valleys with a barrier of under 15 meV between them count as one.", "The highest power factor is sought among the dopings of 10¹⁷ to 10²¹ per cm³ that give the coefficient the carriers' own sign, and leave the Fermi level within 0.5 eV of the gap. At 300, 600 and 900 K it is still rising at one of those limits."]}, "run_times": {"this_property": ["r²SCAN+SOC single point with band energies, 3 runs (13 atoms, 108 k-points): from 8 s (bands at 8 k-points) to 14 s (bands at 58 k-points) on 16 vCPUs (AMD EPYC), summing to 35 s.", "BoltzTraP2, band interpolation and Boltzmann transport (13 atoms, 15 bands, 62 irreducible k-points): 9 s on 4 vCPUs (AMD EPYC).", "BoltzTraP2, band interpolation and search for valleys (13 atoms, 15 bands, 62 irreducible k-points): 4 s on 4 vCPUs (AMD EPYC).", "Together these used 10 vCPU-minutes."]}}